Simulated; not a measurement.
{"formula": "Pu3F8", "space_group": "Pm-3m", "property": "magnetic ground state among collinear orders", "method": {"name": "r²SCAN+U (U = 1 eV on Pu)", "program": "dft", "known_error": "Our tests don't give its error for the magnetic order of a compound of Np or Pu, and it can choose the wrong order, or give one to a crystal that really has none."}, "notes": ["The moments are spins alone, and a site's is that within a sphere whose radius is about 0.4 of its atom's shortest bond.", "The values with spin–orbit coupling rest on a further run, with no atom moved and the spins started along c. All the others leave it out. A small change in an actinide's spin doesn't show that the coupling matters little.", "The polarisation is averaged over about 0.1 eV.", "The moments on plutonium are the spins alone, without the orbital moment, which opposes the spin and is usually as large or larger. The real moments on plutonium, and their order, may be quite different, and in many such metals they vanish. With five 5f electrons plutonium's real moment is about 1 μB at most, and with six it is zero, so a larger spin here doesn't mean a larger real moment."], "caution": "Some of these results are doubtful; see the notes after them.", "values": {"magnetic_order": "ferromagnetic", "kind_of_order_is_decided_in_this_method": true, "net_moment_μB_per_formula_unit": 16.0, "magnetisation_T": 0.99, "site_moments_μB": {"Pu": 4.75}, "spin_polarisation_at_fermi_level_percent": 100, "whole_band_gap_of_the_insulating_spin_eV": 7.44, "with_spin_orbit": {"sizes_of_spin_moments_μB": {"Pu": 4.6}, "net_spin_moment_μB_per_formula_unit": 15.59}, "without_it_on_the_same_k_points": {"sizes_of_spin_moments_μB": {"Pu": 4.75}, "net_spin_moment_μB_per_formula_unit": 16.0}, "list_of_orders": [{"order": "parallel spins", "energy_meV_per_magnetic_atom": 0}, {"order": "spins opposed in 1/3 of the Pu–Pu pairs at 4.03 Å and 1/3 at 4.08 Å", "energy_meV_per_magnetic_atom": 5.9}, {"order": "spins opposed in 1/3 of the Pu–Pu pairs at 4.03 Å and 2/3 at 4.08 Å", "energy_meV_per_magnetic_atom": 7.1}, {"order": "spins opposed in half of the Pu–Pu pairs at 4.03 Å and none at 4.08 Å", "energy_meV_per_magnetic_atom": 10.7}, {"order": "spins opposed in all of the Pu–Pu pairs at 4.03 Å and none at 4.08 Å", "energy_meV_per_magnetic_atom": 27}]}, "structure": {"cell": {"a": 5.739}, "sites": [["Pu", "3c", 0, 0.5, 0.5], ["F", "8g", 0.2638, 0.2638, 0.2638]], "relaxed_in": "r²SCAN+U (U = 1 eV on Pu)", "starting_structure": "a calculated one from the Alexandria database"}, "ground_state": {"method": "r²SCAN+U", "program": "dft", "energy_above_hull_meV_per_atom": 89}, "notes_on_the_results": {"notes": ["By their coarse meshes of k-points, the list's energies can be several meV off.", "The lowest calculated mixture of competing phases rests on the fitted energy of Pu, with which that metal's compounds can be off by 1 eV for each of its atoms. Alloys and other metal-rich compounds of Pu are left out in r²SCAN+U, and one of them might lower the mixture.", "This is the lowest state found from six collinear starts. The list's distances and energies, per Pu, are from rougher runs with fewer k-points, on the structure relaxed from parallel spins. With the two compared states relaxed and with the full k-points, the best other state lies 5.8 meV per Pu higher. The list leaves out further states, from +15.0 up.", "An order of the f orbitals strains the crystal by up to 1.3% and shifts atoms by up to 0.05 Å, which is averaged out in the structure that is given. Before that averaging, Pu has 8 F (2 at 2.41, 2 at 2.44 and 4 at 2.46 Å).", "The electrons with a U may settle in several states, and this is the lowest that a search found in this cell. The orbitals with a U have less symmetry than the starting structure, and the atoms were free to follow. An order of f orbitals can distort a crystal far more here than it really does. A run that starts from free atoms' orbitals, with high parallel spins, ends instead in another metallic state. That lies 47 meV per atom above the lowest state that a search of the orbitals finds, with both on a starting guess that a learned potential had relaxed and DFT hadn't.", "It is a half-metal, with its gap in the minority spin.", "The crystal comes out as a metal with its U, which suits insulators: a U favours moments, and an order of charges or orbitals that would open a gap can be missed."]}}